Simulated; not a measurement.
{"formula": "Zr5Sn2C3", "space_group": "R-3m", "property": "Bader charges", "method": {"name": "r²SCAN, with Bader's analysis of the density", "program": "our DFT code", "known_error": "In our tests on over 100 crystals, our DFT code's and VASP's mean charges of an element differed by 0.01 e in the median, and by about 0.3 e at most, in perchlorates, where our DFT code's match a calculation with all the electrons."}, "notes": ["Sites are numbered by element in the order of the structure's list, and are given only where an element's atoms differ by 0.05 e or more.", "A Bader charge is not an oxidation state: in a salt it's usually smaller, and in an alloy it also counts how the atoms share the space.", "Our own script averages the atoms' charges, and gives any maximum of the density on a bond between two like atoms of a non-metal or metalloid to those atoms.", "Electrons between the atoms, as in an electride, count as an atom's unless the density has a maximum there.", "The values leave out spin–orbit coupling."], "structure": {"cell": {"a": 3.376, "c": 51.924}, "sites": [["Zr", "3a", 0, 0, 0], ["Zr", "6c", 0, 0, 0.1905], ["Zr", "6c", 0, 0, 0.2838], ["Sn", "6c", 0, 0, 0.0961], ["C", "3b", 0, 0, 0.5], ["C", "6c", 0, 0, 0.3603]], "relaxed_in": "r²SCAN", "starting_structure": "a calculated one, made by putting other elements into a structure from the Materials Project or the Crystallography Open Database and relaxing it with the learned potential PET-OMat"}, "values": {"mean_charges_e": {"Zr": 1.69, "Sn": -0.99, "C": -2.16}, "charges_of_unlike_sites_e": {"Zr1": 1.92, "Zr2": 1.61, "Zr3": 1.66, "C1": -2.22, "C2": -2.13}, "mean_basin_volumes_Å3": {"Zr": 13.6, "Sn": 29.0, "C": 14.9}}, "ground_state": {"method": "r²SCAN", "program": "our DFT code", "energy_above_hull_meV_per_atom": 0, "magnetic_order": "none"}, "run_times": {"this_property": ["Our DFT code, r²SCAN single point with Bader charges (10 atoms, 529 k-points): 21 s on 4 vCPUs (AMD EPYC)."]}}